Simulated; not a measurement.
{"formula": "CuGaTeSe", "space_group": "I2_12_12_1", "property": "Raman spectrum", "method": {"name": "harmonic modes at Γ, from force constants by displacements in r²SCAN+rVV10, and Born charges and Raman tensors by perturbation theory in r²SCAN, with Placzek's formula for a powder's areas at 532 nm and 300 K, off resonance", "program": "The DFT code, with our own scripts for the modes, their symmetries and their areas", "known_error": "In our tests on 40 insulators, half of 110 measured Raman lines were met within 1.4%, and nine in ten within 7%."}, "notes": ["Strongest means of largest area. Widths aren't calculated, and a narrow line may stand taller.", "Only a few kinds of bond are examined in naming a mode's motion, so it may also stretch others.", "Copper's filled 3d levels lie too high in r²SCAN, which often makes the gap far too narrow, so the electrons' response may be several times too large.", "Stability away from Γ wasn't calculated.", "The values leave out spin–orbit coupling.", "The remaining notes are on the crystal's structure and ground state.", "r²SCAN+rVV10 puts Cu's and Ag's filled d levels too high, so such a compound's gap is typically 0.6 to 1.1 eV too narrow, and can close.", "With spin–orbit coupling a gap in r²SCAN+rVV10 is usually too narrow, so it needn't be nearer the real one than the gap without."], "caution": "Some of these results are doubtful; see the notes after them.", "structure": {"cell": {"a": 5.789, "b": 5.816, "c": 11.484}, "sites": [["Cu", "4c", 0, 0.25, 0.1121], ["Ga", "4c", 0, 0.25, 0.6184], ["Te", "4a", 0.7656, 0, 0.25], ["Se", "4b", 0.25, 0.0001, 0]], "relaxed_in": "r²SCAN+rVV10", "starting_structure": "a calculated one from the Materials Project"}, "values": {"lines_allowed_by_symmetry": 21, "strongest_line_cm-1": null, "strongest_line_percent_of_area": null, "strongest_line_efficiency_1e-9_per_cm_per_sr": null, "total_efficiency_1e-9_per_cm_per_sr": null, "lines": [{"frequency_cm-1": 58, "symmetry": "B2", "area_percent_of_strongest": null, "kinetic_energy_and_motion": "Cu 42%, Te 27%, Se 19%"}, {"frequency_cm-1": 61, "symmetry": "B3", "area_percent_of_strongest": null, "kinetic_energy_and_motion": "Cu 45%, Se 23%, Te 22%"}, {"frequency_cm-1": 78, "symmetry": "B1", "area_percent_of_strongest": null, "kinetic_energy_and_motion": "Te 33%, Cu 32%, Ga 26%"}, {"frequency_cm-1": 81, "symmetry": "B2", "area_percent_of_strongest": null, "kinetic_energy_and_motion": "Te 54%, Ga 28%"}, {"frequency_cm-1": 86, "symmetry": "A", "area_percent_of_strongest": null, "kinetic_energy_and_motion": "Cu 39%, Te 33%, Ga 19%"}, {"frequency_cm-1": 88, "symmetry": "B3", "area_percent_of_strongest": null, "kinetic_energy_and_motion": "Ga 43%, Se 37%, Cu 17%"}, {"frequency_cm-1": 150, "symmetry": "B2", "area_percent_of_strongest": null, "kinetic_energy_and_motion": "Cu 69%, Ga 17%; stretches Cu–Se"}, {"frequency_cm-1": 153, "symmetry": "B3", "area_percent_of_strongest": null, "kinetic_energy_and_motion": "Cu 81%"}, {"frequency_cm-1": 156, "symmetry": "A", "area_percent_of_strongest": null, "kinetic_energy_and_motion": "Te 53%, Se 24%, Cu 23%"}, {"frequency_cm-1": 159, "symmetry": "B1", "area_percent_of_strongest": null, "kinetic_energy_and_motion": "Te 50%, Se 41%"}, {"frequency_cm-1": 171, "symmetry": "B1", "area_percent_of_strongest": null, "kinetic_energy_and_motion": "Te 57%, Se 29%"}, {"frequency_cm-1": 171, "symmetry": "A", "area_percent_of_strongest": null, "kinetic_energy_and_motion": "Se 42%, Cu 38%, Ga 20%; stretches Cu–Se"}, {"frequency_cm-1": 177, "symmetry": "B2", "area_percent_of_strongest": null, "kinetic_energy_and_motion": "Cu 55%, Te 45%"}, {"frequency_cm-1": 187, "symmetry": "B3", "area_percent_of_strongest": null, "kinetic_energy_and_motion": "Se 60%, Cu 38%; stretches Cu–Se"}, {"frequency_cm-1": 187, "symmetry": "B1", "area_percent_of_strongest": null, "kinetic_energy_and_motion": "Se 55%, Cu 35%; stretches Cu–Se"}, {"frequency_cm-1": 216, "symmetry": "B2", "area_percent_of_strongest": null, "kinetic_energy_and_motion": "Ga 64%, Te 36%"}, {"frequency_cm-1": 218, "symmetry": "B3", "area_percent_of_strongest": null, "kinetic_energy_and_motion": "Ga 49%, Se 42%; stretches Ga–Se"}, {"frequency_cm-1": 221, "symmetry": "B1", "area_percent_of_strongest": null, "kinetic_energy_and_motion": "Ga 44%, Se 43%; stretches Ga–Se"}, {"frequency_cm-1": 224, "symmetry": "B3", "area_percent_of_strongest": null, "kinetic_energy_and_motion": "Ga 68%, Te 18%"}, {"frequency_cm-1": 225, "symmetry": "B2", "area_percent_of_strongest": null, "kinetic_energy_and_motion": "Ga 58%, Se 41%; stretches Ga–Se"}, {"frequency_cm-1": 227, "symmetry": "A", "area_percent_of_strongest": null, "kinetic_energy_and_motion": "Ga 61%, Se 25%; stretches Ga–Se"}], "optical_modes_by_where_symmetry_allows_them": {"Raman": "4A", "Raman and infrared": "5B1 + 6B2 + 6B3"}, "mean_electronic_permittivity": 10.75}, "ground_state": {"method": "r²SCAN+rVV10", "program": "dft", "energy_above_hull_meV_per_atom": 24, "magnetic_order": "none"}, "notes_on_the_results": {"notes": ["In r²SCAN+rVV10 the least direct gap is only 0.56 eV, under our limit of 0.7 eV, below which a response of third order depends strongly on the gap, and may not be converged. So the lines' areas are unsettled, and nothing that rests on them counts as a value.", "By the unsettled areas, the line of largest area, at 171 cm⁻¹ and of symmetry A, has an efficiency of 16688 × 10⁻⁹ per cm and steradian, and 41% of the area of all the transverse lines. Together, they have 41141 × 10⁻⁹ per cm and steradian.", "The line at 156 cm⁻¹ is 84% as strong as the strongest, so a small error could make them change places.", "In the vibration at 171 cm⁻¹, with the largest move of an atom taken as 0.1 Å, the first-order changes of length include +0.11 Å for Cu–Se (2.42 Å long), −0.02 Å for Ga–Se (2.46 Å long), −0.06 Å for Cu–Te (2.54 Å long) and −0.04 Å for Ga–Te (2.60 Å long).", "With a least direct gap of only 0.56 eV in r²SCAN+rVV10, the Raman strengths are rough, and in our test a gap of 1.2 eV gave ZnO the wrong strongest line. They grow fast as a gap narrows, so any error in the gap shows in them, and a laser of 2.33 eV that is near the real gap, or above it, gives other strengths, by resonance.", "Polar modes are given at their transverse frequencies, with only the Raman area that is scattered within about 15 cm⁻¹ of those. Their longitudinal and oblique waves scatter at other frequencies, up to 240 cm⁻¹, and are left out of the lines, the total and the shares."]}, "run_times": {"this_property": ["r²SCAN+rVV10 finite-difference Γ-point phonons with their ground state (8 atoms, 200 k-points): 2.2 min on 16 vCPUs (AMD EPYC).", "r²SCAN DFPT permittivity and Born charges with their ground state (8 atoms, 200 k-points, further k-points of its own for the field's response): 2.3 min on 16 vCPUs (AMD EPYC).", "r²SCAN DFPT Raman tensors and χ⁽²⁾ with their ground state (8 atoms, 4×4×4 k-mesh, 9×9×9 k-mesh for the density and further k-points of its own for the field's response): 15 min on 16 vCPUs (AMD EPYC).", "Together these used 5.3 vCPU-hours."]}}